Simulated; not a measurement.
{"formula": "Mo3Sb7", "space_group": "Im-3m", "property": "sound speeds, the Debye temperature, and rough estimates of the thermal conductivity", "method": {"name": "Christoffel's equation for sound, starting from the crystal as relaxed in r²SCAN+rVV10", "program": "dft", "run_in": "r²SCAN+rVV10", "by_quantity": ["Debye temperature, longitudinal speed of sound, transverse speed of sound: r²SCAN+rVV10, from the elastic constants"], "in_general": "The elastic constants, from strained cells in the ground state's own method, give the speeds and the Debye temperature. Cahill's model gives the conductivity of a glass, and Slack's formula a rough one for the crystal, with no scattering calculated and the anharmonicity guessed from Poisson's ratio. In our test on 51 measured crystals, with r²SCAN's elastic constants, Slack's was typically off by a factor of 2.6, either way. The ground state's own program gives the stresses. Our own scripts fit the elastic constants to them, and apply the published formulas."}, "values": {"longitudinal_sound_speed_of_a_polycrystal_in_km/s": 4.8, "shear_sound_speed_of_a_polycrystal_in_km/s": 2.59, "Debye_mean_of_the_sound_speeds_in_km/s": 2.89, "highest_sound_speed_in_any_direction_in_km/s": 4.95, "lowest_sound_speed_in_any_direction_in_km/s": 2.31, "acoustic_impedance_of_a_polycrystal_in_MRayl": 41.3, "Debye_temperature_from_the_elastic_constants_in_K": 307, "least_lattice_thermal_conductivity_at_300_K_by_Cahill's_model_in_W/(m_K)": 0.66, "lattice_thermal_conductivity_at_300_K_by_Slack's_formula_in_W/(m_K)": null}, "structure": {"cell": {"a": 9.585}, "sites": [["Mo", "12e", 0.342, 0, 0], ["Sb", "12d", 0.25, 0, 0.5], ["Sb", "16f", 0.1609, 0.1609, 0.1609]], "relaxed_in": "r²SCAN+rVV10", "starting_structure": "a calculated one from the Alexandria database"}, "notes_on_the_results": {"notes": ["Sound, from the elastic constants by the DFT code's r²SCAN+rVV10: in a polycrystal 4.80 km/s lengthwise and 2.59 in shear, from a bulk modulus of 121 GPa, a shear modulus of 57.8 GPa and a density of 8.60 g/cm³. Its acoustic impedance is 41.3 MRayl.", "The three waves' speeds in km/s are 4.60, 2.80 and 2.80 along a. Over all directions they range from 2.31 to 4.95.", "Debye temperature: 307 K, from a mean speed of 2.89 km/s, which is over the single crystal's directions and weights the slowest waves most.", "Cahill's model gives 0.66 W/(m K) at 300 K for the conductivity that its lattice would have as a glass, which is roughly the least that it could have.", "In r²SCAN+rVV10 it is a metal, whose electrons carry and scatter heat, so Slack's estimate is left out."]}, "run_times": {"this_calculation": ["r²SCAN+rVV10 relaxation in a fixed cell for the elastic constants, 2 runs (20 atoms, 8×8×8 k-mesh, 6 steps): 5.6 to 5.9 min each on 16 vCPUs."]}}